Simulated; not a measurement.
{"property": "XPS core-level shifts at a defect", "host": "Hf₀.₅Zr₀.₅O₂ in hafnia's polar orthorhombic form, with Hf and Zr in alternate (001) planes", "formula": "HfZrO4", "space_group": "Pc", "defect": "C on a site of O next to N on a site of O", "symbol": "C_O–N_O(-1)", "charge": -1, "series": ["Core-level shifts of N in Hf₀.₅Zr₀.₅O₂ in hafnia's polar orthorhombic form, with Hf and Zr in alternate (001) planes", "Core-level shifts of C in Hf₀.₅Zr₀.₅O₂ in hafnia's polar orthorhombic form, with Hf and Zr in alternate (001) planes", "Core-level shifts of the host's atoms around a guest on a site of O next to N on a site of O in Hf₀.₅Zr₀.₅O₂ in hafnia's polar orthorhombic form, with Hf and Zr in alternate (001) planes"], "method": "Every value is calculated by DFT, and not measured, in the plane-wave PAW program VASP 6.6.1. The cell has 144 sites, on a lattice from r²SCAN in our DFT code, with one mean-value k-point, a cutoff of 410 eV and the PAW files C, Hf_sv_GW, N, O and Zr_sv. The start is the lowest state of this charge in an earlier search of many sites, shapes and spins, in r²SCAN and HSE06. Its relaxation is in the meta-GGA r²SCAN, as a closed shell. That state's bonds, charges and core levels are used to choose at most three atoms, within 5.5 Å of the defect. On that structure, r²SCAN, the screened hybrid HSE06 and the GGA PBEsol give each one's binding energy as the difference of two total energies (ΔSCF), without and with a whole core hole. Its electron leaves the cell, the valence electrons relax, and the atoms and the other core electrons are held. The hole has no spin, and there is no spin–orbit coupling. Such an energy holds a constant of the PAW file, so only its shift is given, from a reference in the same supercell. Our own code aligns each cell with the perfect one by its far atoms' core levels, and takes out the potential of a charged defect's images, as Kumagai and Oba's point charges (Phys. Rev. B 89, 195205) in the crystal's calculated static permittivity. Bader charges are from critic2, with the smooth valence density summed in the whole density's basins, so they can differ from all-electron ones. The warm-ups start from neutral atoms' density, which in a charged cell draws a harmless warning from VASP's mixer (BRMIX).", "definitions": "A positive shift is to a higher binding energy. It's that between two peaks of one sample, with one Fermi level, in the limit of few defects. A defect that moves the Fermi level also moves all the peaks together, which isn't counted. A charged defect's own potential is counted, with no screening by free carriers or by a nearby defect of the other sign. The initial-state part is from the Kohn–Sham core level in the ground state, and the screening part is the rest, which is negative where the electrons screen the hole better than at the reference. The final state is the one that an SCF with a closed shell reached, and there are no satellites, widths or intensities. Few atoms lie beside a dilute defect, so a shift doesn't show that its peak could be seen. A small v is a vacancy.", "lab_check": "This method missed its lab check, whose mark was a mean miss of 25%. On 36 shifts of a host's atom with one or two known bonds changed, r²SCAN's mean miss was 0.63 eV, or 56% of the measured shifts' mean size (59% in HSE06 and 52% in PBEsol). Of the 34 that were measured at 0.3 eV or more, it gave 33 the right sign and 1 almost no shift, but it gave the smaller shift of Si–H in silicon the wrong sign. All are lines of O, C, Si, Ge or As, so no metal's line was checked, and none was measured at a lone defect in a bulk crystal. They are of the same bond at a surface, at an interface or in a film, where its strain, screening and charge differ. Our shift was too large in 13 of the 14 where our defect was charged (mostly O–H), and too small in 15 of the 22 where it was neutral. On 6 shifts between two forms of a guest, mostly in heavily doped or implanted samples, r²SCAN's mean miss was 2.55 eV (89%), with every sign right. Most of that miss is from two shifts in SiO₂ between forms of opposite charge, which it made about 2.5 times too large.", "known_error": "In our tests in r²SCAN, a cell about twice as large moved 35 shifts at 16 charged defects by a mean 0.02 eV (1.5% of their mean size) and at most 0.08, and 12 shifts at 6 neutral ones by a mean 0.04 eV (6%) and at most 0.15, at a deep defect in silicon. A cutoff of 600 eV with harder PAW files for the light elements moved 20 shifts by a mean 0.01 eV (0.7%). Like atoms' core levels in the perfect cells differ by up to 0.04 eV, and mostly by under 0.01, so a shift of under 0.1 eV means little. Searching 61 defects again, with three times the random moves, found a lower state at 7 of their 183 stable charges (4%).", "notes": ["In our tests on a few gas molecules, this PAW file for Hf, with its frozen core, made Hf 4f shifts from the HfO₂ molecule's line about 0.3 eV (19%) larger than all-electron ΔSCF's in PySCF."], "lines": [{"line": "N 1s", "atom": "N1", "which": "the defect's own N", "neighbours_in_r²SCAN": "1 C at 1.52 Å, 2 Hf at 2.07 to 2.88 Å and 2 Zr at 2.18 Å", "Bader_charge_in_r²SCAN_e": -1.46, "against": "the line of N_O(-1) in the same crystal", "shift_eV": {"r²SCAN": 1.31, "HSE06": 1.3, "PBEsol": 1.26}, "agreement_between_methods": "The three methods agree on the sign. They span 0.05 eV, or 4% of their mean size.", "parts_in_r²SCAN_eV": {"initial_state": 1.24, "screening": 0.07}, "alignment_and_images_included_in_r²SCAN_eV": 0.0, "reference_sites_in_r²SCAN": [{"neighbours": "2 Hf at 2.09 to 2.18 Å, 2 Zr at 2.10 to 2.17 Å and 4 O at 2.57 to 2.69 Å", "Bader_charge_e": -1.66}]}, {"line": "C 1s", "atom": "C2", "which": "the defect's own C", "neighbours_in_r²SCAN": "1 N at 1.52 Å, 4 Zr at 2.21 to 2.88 Å and 2 Hf at 2.31 to 2.90 Å", "Bader_charge_in_r²SCAN_e": -1.02, "against": "the line of C_O(-2) in the same crystal", "shift_eV": {"r²SCAN": 2.33, "HSE06": 2.39, "PBEsol": 2.25}, "agreement_between_methods": "The three methods agree on the sign. They span 0.14 eV, or 6% of their mean size.", "parts_in_r²SCAN_eV": {"initial_state": 2.46, "screening": -0.13}, "alignment_and_images_included_in_r²SCAN_eV": 0.14, "reference_sites_in_r²SCAN": [{"neighbours": "2 Hf at 2.09 to 2.15 Å, 2 Zr at 2.10 to 2.13 Å and 3 O at 2.63 to 2.64 Å", "Bader_charge_e": -1.77}]}, {"line": "Hf 4f", "atom": "Hf3", "which": "the Hf whose bonds the defect changes most, or one of several such, which is on or near a site of its own, 2.1 Å from the nearest part of the defect", "neighbours_in_r²SCAN": "5 O at 2.03 to 2.36 Å, 1 N at 2.07 Å and 1 C at 2.31 Å", "Bader_charge_in_r²SCAN_e": 2.45, "against": "the line of Hf in the perfect crystal", "shift_eV": {"r²SCAN": -1.2, "HSE06": -1.24, "PBEsol": -1.08}, "agreement_between_methods": "The three methods agree on the sign. They span 0.16 eV, or 14% of their mean size.", "parts_in_r²SCAN_eV": {"initial_state": -0.84, "screening": -0.36}, "alignment_and_images_included_in_r²SCAN_eV": -0.12, "reference_sites_in_r²SCAN": [{"neighbours": "7 O at 2.04 to 2.25 Å", "Bader_charge_e": 2.66}]}], "structure_in_r²SCAN": {"shape": "One N lies 0.59 Å from a 4-fold site of O, with 1 C at 1.52 Å, 2 Hf at 2.07 to 2.88 Å, 2 Zr at 2.18 Å and 2 O at 2.51 to 2.63 Å. One C lies 0.89 Å from a 3-fold site of O, with 1 N at 1.52 Å, 4 Zr at 2.21 to 2.88 Å, 2 Hf at 2.31 to 2.90 Å and 4 O at 2.53 to 2.86 Å. Those two atoms are 1.52 Å apart. The site of O that holds N is of kind 1 of 4, which has 2 Hf at 2.12 to 2.24 Å and 2 Zr at 2.15 to 2.26 Å in the perfect crystal. The site of O that holds C is of kind 4 of 4, which has 2 Zr at 2.04 to 2.16 Å and 1 Hf at 2.13 Å in the perfect crystal.", "largest_force_eV_per_Å": 0.02, "triplet_above_the_closed_shell_at_this_structure_and_k_point_eV": 2.16, "nearest_and_most_shifted_atoms": {"columns": "atom, x, y and z (Å from the defect's middle), Bader charge (e), and initial-state shift (eV; C 1s, Hf 4f, N 1s, O 1s and Zr 3d) from its own site in the perfect crystal, or for one of the defect's own atoms from its reference", "rows": ["N1 -0.511 -0.467 -0.309 -1.46 +1.24", "C2 0.512 0.468 0.309 -1.02 +2.46", "Hf3 0.631 0.046 -1.955 +2.45 -0.84", "Zr4 -2.309 0.122 0.766 +2.61 -0.52", "Zr5 0.328 -2.192 0.729 +2.58 -0.50", "Zr6 0.233 2.618 0.758 +2.48 -0.56", "Zr7 2.833 -0.016 0.698 +2.54 -0.48", "O8 -0.994 -0.977 2.097 -1.33 -0.22", "O9 1.923 -1.408 -0.625 -1.33 -0.28", "O10 -1.683 1.953 0.086 -1.31 -0.33", "O11 -0.989 -0.964 -3.027 -1.35 +0.07", "O12 -0.295 1.806 2.709 -1.31 -0.18", "Hf13 -2.056 -2.351 -1.843 +2.62 -0.05", "O14 1.759 -1.453 2.070 -1.34 -0.24", "Hf15 0.612 0.040 3.174 +2.63 -0.15", "O16 -1.471 -3.196 -0.036 -1.34 +0.02", "O17 -0.787 4.138 -0.570 -1.34 -0.33", "Hf18 3.282 -2.317 -1.868 +2.65 -0.30"]}, "references": {"C_O(-2)": "One C lies on a 4-fold site of O, with 2 Hf at 2.09 to 2.15 Å, 2 Zr at 2.10 to 2.13 Å and 3 O at 2.63 to 2.64 Å. The site of O that holds C is of kind 1 of 4, which has 2 Hf at 2.12 to 2.24 Å and 2 Zr at 2.15 to 2.26 Å in the perfect crystal.", "N_O(-1)": "One N lies on a 4-fold site of O, with 2 Hf at 2.09 to 2.18 Å, 2 Zr at 2.10 to 2.17 Å and 4 O at 2.57 to 2.69 Å. The site of O that holds N is of kind 1 of 4, which has 2 Hf at 2.12 to 2.24 Å and 2 Zr at 2.15 to 2.26 Å in the perfect crystal."}, "primitive_cell_Å": ["0.0000 5.0511 0.0000", "-0.0077 0.0000 5.0781", "5.2654 0.0000 -0.0080"], "supercell_matrix": [[-2, 1, -1], [1, -2, -1], [-1, -2, 1]], "nearest_image_Å": 12.5}, "run_times": ["r²SCAN relaxation in VASP, with core levels and a triplet's single point, 3 runs (144 atoms): 949 to 1,362 s each on 16 vCPUs (AMD EPYC).", "r²SCAN relaxation of the perfect cell in VASP, with core levels (144 atoms): 748 s on 16 vCPUs (AMD EPYC).", "r²SCAN single point in VASP, and its Bader charges in critic2, 4 runs (144 atoms): 234 to 341 s each on 16 vCPUs (AMD EPYC).", "r²SCAN single points without a core hole and with each, in VASP, from a semilocal warm-up, 5 runs (144 atoms): 438 to 1,156 s each on 16 vCPUs (AMD EPYC).", "HSE06 single point without a core hole, in VASP, from a semilocal warm-up, 4 runs (144 atoms): 1,276 to 2,174 s each on 16 vCPUs (AMD EPYC).", "HSE06 single point with a core hole, in VASP, from a semilocal warm-up, 10 runs (144 atoms): 953 to 1,896 s each on 16 vCPUs (AMD EPYC, Intel Xeon).", "PBEsol single points without a core hole and with each, in VASP, from a semilocal warm-up, 5 runs (144 atoms): 208 to 474 s each on 16 vCPUs (AMD EPYC).", "PBEsol single point without a core hole, in VASP, from a semilocal warm-up (144 atoms): 122 s on 16 vCPUs (AMD EPYC)."]}